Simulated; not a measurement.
{"formula": "Sr2CoSbO6", "space_group": "I4/mmm", "property": "orbital make-up of the electronic states", "method": {"name": "r²SCAN+U (U = 2.3 eV on Co), with Löwdin's projections of the states", "program": "our DFT code", "known_error": "In our tests on eleven compounds of Cr to Ni, VASP's U, which acts on other orbitals than our DFT code's, gave the d states 1 to 9 points more of the valence edge, in one made the lowest empty state another band's, and moved the d states' centre up by up to 0.4 eV and the anion's p down by up to 0.6 in the five where those were compared, while another choice of orbitals often changes a share by 10 to 60% of itself."}, "notes": ["Our DFT code projects the states on free atoms' orbitals, made orthogonal by Löwdin's method, and our own script averages over energy, so counts and shares are approximate.", "A shell's centre is the mean energy of the middle 80% of its filled states, over all its element's atoms, and its marks are the means around their 10% and 90% points. Its count includes its share of the bonds, so a formally empty shell has one too.", "What a shell has below the lowest energy that is counted, as in the 2s bands of N, O and F, is left out, so its count can be short.", "Energies are from the valence-band top, and states are counted down to −12 eV, or −17 for Sb 5s. A shell may have gaps between its marks, so its centre is a mean and needn't be a level. Weight in a distant band can pull a mark far out, and the centre too.", "The U lowers the filled states of the shell that it acts on and raises the empty ones, so these figures depend on its size.", "The shares of the highest filled and the lowest empty state are means over any states that are degenerate with them. Those within 0.3 eV can differ, since a flatter band nearby can outweigh that state.", "The rest of the states lies in shells that aren't named, such as most elements' outer s, or in no orbital, as between the atoms. Most metals' empty p shells aren't projected on, so their neighbours' counts and shares take in part of that weight.", "The empty d shell of Sr is projected on for the shares, and not for the counts.", "The d shell of Sr is wide enough to take in part of the neighbours' states, so its weight in the filled states can be too high.", "These states are calculated without spin–orbit coupling, which would split Sb 5p.", "The remaining notes are on the crystal's structure and ground state.", "In our tests on oxides, the gap in r²SCAN with a U missed measured ones by 0.5 eV on average, and was about as often too wide as too narrow.", "r²SCAN+U can choose the wrong magnetic order, or give one to a crystal that really has none.", "With a U, an order of the d orbitals can distort a crystal far more than it really does."], "caution": "The crystal's structure or ground state is in some doubt; see the notes after the results.", "values": {"filled_shells": {"Co 3d": {"electrons_per_atom": 6.7, "centre_eV": -4.9, "lower_mark_eV": -6.9, "upper_mark_eV": -1.3}, "Sb 5s": {"electrons_per_atom": 0.6, "centre_eV": -8.23, "lower_mark_eV": -8.8, "upper_mark_eV": -5.0}, "Sb 5p": {"electrons_per_atom": 1.0, "centre_eV": -4.75, "lower_mark_eV": -6.4, "upper_mark_eV": -2.0}, "O 2p": {"electrons_per_atom": 5.2, "centre_eV": -2.24, "lower_mark_eV": -5.6, "upper_mark_eV": -0.6}}, "shares_within_0.3_eV_of_the_valence_band_top_percent": {"O 2p": 92, "Co 3d": 5, "Sr 4d": 1, "the rest": 1}, "shares_within_0.3_eV_of_the_conduction_band_bottom_percent": {"Co 3d": 82, "O 2p": 15, "Sr 4d": 1, "the rest": 1}, "shares_of_the_highest_filled_state_percent": {"O 2p": 81, "Co 3d": 16, "the rest": 3}, "shares_of_the_lowest_empty_state_percent": {"Co 3d": 85, "O 2p": 11, "Sb 5p": 1, "Sr 4d": 1, "the rest": 2}}, "structure": {"cell": {"a": 5.66, "c": 7.743}, "sites": [["Sr", "4d", 0, 0.5, 0.25], ["Co", "2a", 0, 0, 0], ["Sb", "2b", 0, 0, 0.5], ["O", "4e", 0, 0, 0.2435], ["O", "8h", 0.2551, 0.2551, 0]], "relaxed_in": "r²SCAN+U (U = 2.3 eV on Co)", "starting_structure": "a calculated one from the Open Quantum Materials Database"}, "ground_state": {"method": "r²SCAN+U", "program": "our DFT code", "energy_above_hull_meV_per_atom": 12, "magnetic_order": "antiferromagnetic", "kind_of_order_is_decided_in_this_method": false}, "notes_on_the_results": {"notes": ["The remaining notes are on the crystal's structure and ground state.", "The crystal's relaxation began in space group Fm-3m with 10 atoms in the primitive cell, and didn't keep that symmetry.", "Another structure of this formula, one from the Materials Project in space group C2/m, lies 7 meV per atom below the crystal.", "The electrons with a U may settle in several states, and this is the lowest that a search found in this cell."]}, "run_times": {"this_property": ["Our DFT code, r²SCAN+U single point with density of states, 2 runs (20 atoms, 100 k-points, 700-point k-mesh for the density of states, spin-polarised): 65 to 68 s each on 16 vCPUs (Intel Xeon).", "Of these, the runs added for the analysis of the shells (methods run: r²SCAN+U) used 17 vCPU-minutes.", "Of these, the runs added for the analysis of the band edges (methods run: r²SCAN+U) used 18 vCPU-minutes.", "A calculation may also rest on runs that weren't added for it."]}}